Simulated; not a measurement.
{"formula": "Sr8CoFe7O24", "space_group": "Pm-3m", "property": "band gap", "method": {"name": "HSE06, without phonons or spin–orbit coupling", "program": "dft", "known_error": "In our tests HSE06 and r²SCAN disagreed on which magnets are half-metals, as on Co₂MnSi and Co₂FeSi, and we have no test of one spin's gap against measurement."}, "notes": ["HSE06 exaggerates a metal's splitting of the spins, and can make a half-metal of one that really has no such gap, or no moments.", "The calculation keeps the crystal's symmetry, so it could miss a gap that needs orbitals or charges to order, or atoms to pair.", "The remaining notes are on the crystal's structure and ground state.", "r²SCAN+U can choose the wrong magnetic order, or give one to a crystal that really has none."], "caution": "Some of these results are doubtful; see the notes after them.", "values": {"band_gap_eV": 0.0, "gap_of_one_spin_eV": 1.44, "sizes_of_the_largest_moments_within_atomic_spheres_μB": {"Fe": 3.55, "Co": 2.9}}, "structure": {"cell": {"a": 7.693}, "sites": [["Sr", "8g", 0.2493, 0.2493, 0.2493], ["Co", "1a", 0, 0, 0], ["Fe", "1b", 0.5, 0.5, 0.5], ["Fe", "3c", 0, 0.5, 0.5], ["Fe", "3d", 0.5, 0, 0], ["O", "6e", 0.2518, 0, 0], ["O", "6f", 0.2498, 0.5, 0.5], ["O", "12h", 0.2498, 0.5, 0]], "relaxed_in": "r²SCAN+U (U = 2.3 eV on Co and 2.5 eV on Fe)", "starting_structure": "a calculated one from the Materials Project"}, "ground_state": {"method": "r²SCAN+U", "program": "dft", "energy_above_hull_meV_per_atom": 11, "band_gap_eV": 0.0, "magnetic_order": "ferromagnetic"}, "notes_on_the_results": {"notes": ["Those differ slightly, which adds to the error of any difference between the runs, and can by itself fail a check.", "It is a half-metal in HSE06: the minority spin has a gap of 1.44 eV, with the Fermi level about 0.7 eV above the gap's lower edge.", "In r²SCAN+U it is a half-metal too.", "The remaining notes are on the crystal's structure and ground state.", "The Co and Fe ions lie on a symmetry axis and, by a rough count from the net moment, may have their d level partly filled, and no run started from a Jahn–Teller distortion that alternates from ion to ion. So r²SCAN+U could have missed a gap that needs such a distortion, or an order of the orbitals or charges.", "The crystal comes out as a metal with its U, which suits insulators: a U favours moments, and an order of charges or orbitals that would open a gap can be missed."]}, "run_times": {"this_property": ["HSE06 single point with band energies (40 atoms, 32 k-points, bands at 3 k-points, spin-polarised): 2.2 min on 32 vCPUs (Intel Xeon).", "PBEsol+U single point, 6 runs (40 atoms, 2×2×2 k-mesh, spin-polarised): 30 s to 1.7 min each on 4 vCPUs (Intel Xeon), summing to 5.0 min.", "PBEsol+U search for the lowest filling of the orbitals (40 atoms, 2×2×2 k-mesh, spin-polarised, light settings): 5.7 min on 16 vCPUs (AMD EPYC).", "HSE06 single point with band energies (40 atoms, 32 k-points, bands at 3 k-points, spin-polarised): 7.5 min on 32 vCPUs (Intel Xeon).", "Together these used 7.0 vCPU-hours."]}}